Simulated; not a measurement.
{"formula": "Ca8In2SiN4", "space_group": "Ibam", "property": "effective masses", "method": {"name": "r²SCAN without spin–orbit coupling or phonons, as the bare bands' conductivity masses, averaged over each edge's carriers at 300 K", "program": "The DFT code and BoltzTraP2 26.3.1", "known_error": "In our tests against HSE06 with spin–orbit coupling, r²SCAN's mean masses were 8% off for the electrons of 12 semiconductors and 13% off for the holes of nine, which were mostly too light."}, "notes": ["A carrier's mass is the harmonic mean over directions.", "The distance to the next band is the least at one k-point, among the states within 0.1 eV of the edge.", "Spin–orbit coupling on its heavy atoms can change the masses markedly.", "Coordinates of k are in the reciprocal axes of the conventional cell."], "caution": "The crystal's structure or ground state is in some doubt; see the notes after the results.", "values": {"electron_mass_mₑ": 0.95, "electron_masses_by_direction_mₑ": {"along b": 0.8, "along c": 0.98, "along a": 1.1}, "electron_density_of_states_mass_mₑ": 1.4, "effective_density_of_conduction_states_at_300_K_per_cm3": 4e+19, "conduction_bottom_at": "near k = (0, 0.58, 0)", "distance_to_the_next_conduction_band_eV": 0.04, "hole_mass_mₑ": 0.33, "hole_masses_by_direction_mₑ": {"along b": 0.21, "along a": 0.26, "along c": 1.6}, "hole_density_of_states_mass_mₑ": 0.43, "effective_density_of_valence_states_at_300_K_per_cm3": 7e+18, "valence_top_at": "zone-boundary point k = (0, 1, 0)", "distance_to_the_next_valence_band_eV": 0.02}, "structure": {"cell": {"a": 9.662, "b": 12.889, "c": 10.876}, "sites": [["Ca", "8f", 0.3051, 0, 0.25], ["Ca", "8g", 0, 0.2275, 0.25], ["Ca", "8j", 0.1073, 0.0759, 0], ["Ca", "8j", 0.2167, 0.8316, 0], ["In", "8j", 0.0493, 0.6143, 0], ["Si", "4a", 0, 0, 0.25], ["N", "16k", 0.1017, 0.0765, 0.3482]], "relaxed_in": "r²SCAN", "starting_structure": "a calculated one from the Open Quantum Materials Database"}, "ground_state": {"method": "r²SCAN", "program": "dft", "energy_above_hull_meV_per_atom": 0, "magnetic_order": "none"}, "notes_on_the_results": {"notes": ["The remaining notes are on the crystal's structure and ground state.", "In r²SCAN, a gap as narrow as this crystal's is often half the real one, or less."]}, "run_times": {"this_property": ["r²SCAN single point with band energies, 7 runs (30 atoms, 45 k-points): from 21 s (bands at 24 k-points) to 2.8 min (bands at 320 k-points) on 16 vCPUs, summing to 8.2 min.", "BoltzTraP2, band interpolation and Boltzmann transport (30 atoms, 7 bands, 553 irreducible k-points): 10 s on 4 vCPUs (AMD EPYC).", "Together these used 2.2 vCPU-hours."]}}